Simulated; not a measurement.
{"formula": "TiBr2F", "space_group": "Immm", "property": "magnetic ground state among collinear orders", "method": {"name": "r²SCAN+U+rVV10 (U = 1.4 eV on Ti)", "program": "dft", "known_error": "On oxides and halides with a U in our tests, it told rightly whether a magnet has a net moment or is an antiferromagnet in 158 of 184, missed measured ordered moments by 0.3 μB on average, and gave an order to 10 of 11 that really have none. Its competing phases and elements may have used any of our builds. Put on one zero, their energies agreed within 0.13 meV per atom in nine of ten, but about one magnetic run in fifty ended in another state."}, "notes": ["The moments are spins alone, and a site's is that within a sphere whose radius is about 0.4 of its atom's shortest bond.", "In our tests on five chlorides and bromides, the gap in r²SCAN with a U was up to 1.5 eV too narrow. We have tested no fluoride, whose gap may be several eV too narrow.", "A U can give moments to a compound with one d electron that really has none, as it does the metal SrVO₃, and VO₂, whose ions really pair."], "caution": "Some of these results are doubtful; see the notes after them.", "structure": {"cell": {"a": 3.702, "b": 3.902, "c": 12.842}, "sites": [["Ti", "2a", 0, 0, 0], ["Br", "4j", 0.5, 0, 0.1413], ["F", "2d", 0.5, 0, 0.5]], "relaxed_in": "r²SCAN+U+rVV10 (U = 1.4 eV on Ti)", "starting_structure": "a calculated one, made by putting other elements into a structure from the Materials Project or the Crystallography Open Database and relaxing it with the learned potential PET-OMat"}, "values": {"magnetic_order": "antiferromagnetic", "kind_of_order_is_decided_in_this_method": true, "net_moment_μB_per_formula_unit": 0.0, "site_moments_μB": {"Ti": [0.67, -0.67]}, "list_of_orders": [{"order": "the ground state's order (spins opposed in all of the Ti–Ti pairs at 3.75 Å, none at 3.90 Å and half at 6.91 Å)", "energy_meV_per_magnetic_atom": -3.2}, {"order": "spins opposed in all of the Ti–Ti pairs at 3.75 Å, half at 3.90 Å and half at 6.91 Å", "energy_meV_per_magnetic_atom": -3.2}, {"order": "spins opposed in all of the Ti–Ti pairs at 3.75 Å, all at 3.90 Å and half at 6.91 Å", "energy_meV_per_magnetic_atom": -3.1}, {"order": "parallel spins", "energy_meV_per_magnetic_atom": 0}]}, "ground_state": {"method": "r²SCAN+U+rVV10", "program": "dft", "energy_above_hull_meV_per_atom": 0}, "notes_on_the_results": {"notes": ["By their coarse meshes of k-points, the list's energies can be several meV off.", "Learned potentials relaxed some other structures of this formula and put them higher, and DFT didn't calculate them, so one may still be lower.", "Spins are opposed in all of the Ti–Ti pairs at 3.70 Å and in none at 3.90 Å. The spins form alternating (101) layers, 3.6 Å apart. The pairs that F bridges at over 140° are Ti–F–Ti at 3.90 Å (180°), all parallel.", "This is the lowest state found from 11 collinear starts. The list's distances and energies, per Ti, are from rougher runs with fewer k-points, on the structure relaxed from parallel spins. With the two compared states relaxed and with the full k-points, this state lies 5.9 meV per Ti below parallel spins. The list leaves out further states, from +0.1 up.", "The electrons with a U may settle in several states, and this is the lowest that a search found in this cell."]}}